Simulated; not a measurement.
{"formula": "LiAg2Bi3S6", "space_group": "C2/m", "property": "effective masses", "method": {"name": "r²SCAN without spin–orbit coupling or phonons, as the bare bands' conductivity masses, averaged over each edge's carriers at 300 K", "program": "The DFT code and BoltzTraP2 26.3.1", "known_error": "Without spin–orbit coupling, masses in compounds of Tl, Pb, Bi, Po or At can be far off, and in our tests on two lead chalcogenides were about four times the measured ones or more."}, "notes": ["A carrier's mass is the harmonic mean over directions.", "The distance to the next band is the least at one k-point, among the states within 0.1 eV of the edge.", "Spin–orbit coupling on its heavy atoms can change the masses markedly.", "Coordinates of k are in the reciprocal axes of the conventional cell.", "The remaining notes are on the crystal's structure and ground state.", "r²SCAN puts Cu's and Ag's filled d levels too high, so such a compound's gap is typically 0.6 to 1.1 eV too narrow, and can close.", "With spin–orbit coupling a gap in r²SCAN is usually too narrow, so it needn't be nearer the real one than the gap without."], "structure": {"cell": {"a": 17.256, "b": 4, "c": 7.82, "beta": 101.2}, "sites": [["Li", "2a", 0, 0, 0], ["Ag", "4i", 0.3331, 0, 0.6724], ["Bi", "2c", 0, 0, 0.5], ["Bi", "4i", 0.3339, 0, 0.1696], ["S", "4i", 0.1608, 0, 0.081], ["S", "4i", 0.167, 0, 0.5703], ["S", "4i", 0.4971, 0, 0.2418]], "relaxed_in": "r²SCAN", "starting_structure": "a calculated one from the Alexandria database"}, "values": {"electron_mass_mₑ": 0.28, "electron_masses_by_direction_mₑ": {"along b": 0.19, "at 24° from [101]": 0.2, "at 18° from [10−1]": 1.6}, "electron_density_of_states_mass_mₑ": 0.39, "effective_density_of_conduction_states_at_300_K_per_cm3": 6e+18, "conduction_bottom_at": "zone-boundary point k = (1, 0, −0.5)", "distance_to_the_next_conduction_band_eV": 0.49, "hole_mass_mₑ": 0.5, "hole_masses_by_direction_mₑ": {"along b": 0.3, "at 2° from c": 0.4, "at 2° from the normal to the bc plane": 5.0}, "hole_density_of_states_mass_mₑ": 1.8, "effective_density_of_valence_states_at_300_K_per_cm3": 5.8e+19, "valence_top_at": "near k = (0.98, 0.23, −0.5)", "distance_to_the_next_valence_band_eV": 0.02}, "ground_state": {"method": "r²SCAN", "program": "dft", "energy_above_hull_meV_per_atom": 8, "magnetic_order": "none"}, "run_times": {"this_property": ["r²SCAN single point with band energies, 5 runs (12 atoms, 96 k-points): from 7 s (bands at 58 k-points) to 31 s (bands at 320 k-points) on 16 vCPUs, summing to 1.7 min.", "r²SCAN single point with band energies, 2 runs (12 atoms, 96 k-points): 13 s (bands at 1 k-point) and 19 s (bands at 20 k-points) on 4 vCPUs (Intel Xeon).", "BoltzTraP2, band interpolation and Boltzmann transport (12 atoms, 5 bands, 570 irreducible k-points): 24 s on 4 vCPUs (Intel Xeon).", "Together these used 30 vCPU-minutes."]}}